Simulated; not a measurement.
{"formula": "Ba2Pt4CuZn3", "space_group": "P-4m2", "property": "plasma frequency and Fermi velocity", "method": {"name": "r²SCAN", "program": "The DFT code and BoltzTraP2 26.3.1", "known_error": "In our tests on 28 metals, its plasma frequencies missed the measured ones by 13% in the median and were mostly too high, most of all in the magnets Fe and FeSn, at 1.7 and 2.6 times the measured."}, "notes": ["BoltzTraP2 interpolated the bands from 105 irreducible k-points. The sums over the Fermi surface are at 300 K, without spin–orbit coupling. The plasma frequency is Drude's, unscreened. All electrons are taken to have one mean free path λ, which isn't calculated. Correlations that make electrons heavier are left out."], "structure": {"cell": {"a": 4.359, "c": 10.652}, "sites": [["Ba", "2g", 0, 0.5, 0.2512], ["Pt", "1a", 0, 0, 0], ["Pt", "1b", 0.5, 0.5, 0], ["Pt", "2g", 0, 0.5, 0.6313], ["Cu", "1c", 0.5, 0.5, 0.5], ["Zn", "1d", 0, 0, 0.5], ["Zn", "2g", 0, 0.5, 0.8731]], "relaxed_in": "r²SCAN", "starting_structure": "a calculated one from the Alexandria database"}, "values": {"plasma_frequency_eV": 3.48, "rms_fermi_velocity_1e5_m_per_s": 5.94, "resistivity_times_mean_free_path_1e-16_ohm_m2": 28.8, "lowest_plasma_frequency_eV": 2.54, "highest_plasma_frequency_eV": 3.87, "resistivity_times_mean_free_path_along_best_axis_1e-16_ohm_m2": 25.1, "resistivity_times_mean_free_path_along_worst_axis_1e-16_ohm_m2": 40.8}, "ground_state": {"method": "r²SCAN", "program": "dft", "energy_above_hull_meV_per_atom": 80, "magnetic_order": "none"}, "notes_on_the_results": {"notes": ["The plasma frequency is 3.87 eV in the ab plane and 2.54 along c, with a root mean square of 3.48. On their own k-mesh, these sums have 0.27 states per eV and atom at the Fermi level.", "The resistivity times λ is 25.1 × 10⁻¹⁶ Ω m² in the ab plane and 40.8 along c, with a harmonic mean of 28.8."]}, "run_times": {"this_property": ["r²SCAN single point with band energies (10 atoms, 256 k-points, bands at 50 k-points): 29 s on 4 vCPUs (AMD EPYC).", "r²SCAN single point with band energies, 2 runs (10 atoms, 256 k-points): 12 s (bands at 105 k-points) and 53 s (bands at 320 k-points) on 16 vCPUs.", "BoltzTraP2, band interpolation and Boltzmann transport, 2 runs (10 atoms, 7 bands): 6 s (50 irreducible k-points) and 6 s (105 irreducible k-points) on 4 vCPUs (Intel Xeon).", "Together these used 20 vCPU-minutes."]}}